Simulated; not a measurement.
{"formula": "ScHf2As3", "space_group": "C2/m", "property": "electric field gradients and quadrupole couplings", "method": {"name": "r²SCAN", "program": "dft", "known_error": "In our tests on 74 crystals, 83 quadrupole couplings of various elements lay typically 10% from the measured ones, and within 25% four times in five, though small ones can be far off."}, "notes": ["The gradients are for atoms at rest. Vzz is the tensor's principal value of largest size. A coupling is the size of eQVzz/h, for the isotope's tabulated quadrupole moment Q (Stone, IAEA, INDC(NDS)-0833, 2021). A site's number counts its element's sites in the structure's order.", "Spin–orbit coupling is left out, which can move the gradients at and beside Hf. In our tests it moved some heavy elements' by next to nothing, and Bi's in Bi₂Se₃ by over half."], "values": {"sites": {"Sc1": {"Vzz_1e21_V_per_m2": -3.38, "asymmetry": 0.25, "isotope": "45Sc", "quadrupole_coupling_size_MHz": 18.0, "highest_NQR_line_MHz": 3.83}, "Sc2": {"Vzz_1e21_V_per_m2": -3.53, "asymmetry": 0.18, "isotope": "45Sc", "quadrupole_coupling_size_MHz": 18.8, "highest_NQR_line_MHz": 4.01}, "Hf1": {"Vzz_1e21_V_per_m2": -22.3, "asymmetry": 0.06, "isotope": "177Hf", "quadrupole_coupling_size_MHz": 1818, "highest_NQR_line_MHz": 389}, "Hf2": {"Vzz_1e21_V_per_m2": -22.2, "asymmetry": 0.11, "isotope": "177Hf", "quadrupole_coupling_size_MHz": 1812, "highest_NQR_line_MHz": 388}, "As1": {"Vzz_1e21_V_per_m2": 1.74, "asymmetry": 0.17, "Vzz_axis": "at 70° to its shortest bond (to Hf)", "isotope": "75As", "quadrupole_coupling_size_MHz": 13.1, "highest_NQR_line_MHz": 6.58}, "As2": {"Vzz_1e21_V_per_m2": 1.93, "asymmetry": 0.46, "Vzz_axis": "at 59° to its shortest bond (to Hf)", "isotope": "75As", "quadrupole_coupling_size_MHz": 14.5, "highest_NQR_line_MHz": 7.49}, "As3": {"Vzz_1e21_V_per_m2": 2.41, "asymmetry": 0.09, "Vzz_axis": "at 71° to its shortest bond (to Sc)", "isotope": "75As", "quadrupole_coupling_size_MHz": 18.2, "highest_NQR_line_MHz": 9.09}}}, "structure": {"cell": {"a": 14.484, "b": 3.834, "c": 9.246, "beta": 106.72}, "sites": [["Sc", "2a", 0, 0, 0], ["Sc", "2d", 0, 0.5, 0.5], ["Hf", "4i", 0.1676, 0, 0.8332], ["Hf", "4i", 0.3313, 0, 0.6651], ["As", "4i", 0.1397, 0, 0.5263], ["As", "4i", 0.1947, 0, 0.1383], ["As", "4i", 0.4718, 0, 0.1958]], "relaxed_in": "r²SCAN", "starting_structure": "a calculated one from the Alexandria database"}, "ground_state": {"method": "r²SCAN", "program": "dft", "energy_above_hull_meV_per_atom": 39, "magnetic_order": "none"}, "notes_on_the_results": {"notes": ["By Löwdin's projections, As1's p orbital along the axis of Vzz holds 1.33 electrons, and the two across it 1.32 each on average; As2's p orbital along the axis of Vzz holds 1.32 electrons, and the two across it 1.31 each on average; As3's p orbital along the axis of Vzz holds 1.35 electrons, and the two across it 1.35 each on average. These counts move charge from anions to cations, so they compare only between sites with like neighbours, and to about 0.03 electron. In our tests an imbalance of under 0.2 electron followed the gradient poorly.", "At Sc1, Sc2, Hf1 and Hf2, a coarser mesh of k-points may change the gradient by up to a quarter, or by 0.04 × 10²¹ V/m² where it is small."]}, "run_times": {"this_property": ["r²SCAN single point with electric field gradients, 2 runs (12 atoms): 34 s (400 k-points) and 73 s (960 k-points) on 16 vCPUs (Intel Xeon).", "r²SCAN single point (12 atoms, 400 k-points): 20 s on 16 vCPUs (AMD EPYC).", "Together these used 34 vCPU-minutes."]}}